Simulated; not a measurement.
{"formula": "CrZn3", "space_group": "I4/mmm", "property": "orbital make-up of the electronic states", "method": {"name": "r²SCAN, with Löwdin's projections of the states", "program": "our DFT code", "known_error": "In our tests on 61 crystals, our DFT code and VASP agreed within 0.05 eV on a centre and 1 point on a share nine times in ten, but another choice of orbitals often changes a share by 10 to 60% of itself, and typically moves a centre by 0.1 eV, or by 0.3 for an early metal's d and 0.7 for a metal's p."}, "notes": ["Our DFT code projects the states on free atoms' orbitals, made orthogonal by Löwdin's method, and our own script averages over energy, so counts and shares are approximate.", "A shell's centre is the mean energy of the middle 80% of its filled states, over all its element's atoms, and its marks are the means around their 10% and 90% points. Its count includes its share of the bonds, so a formally empty shell has one too.", "In our tests against measurement (in arXiv:1505.05245 and arXiv:2007.11150), r²SCAN put the d states of Zn and Cd 1.6 to 3.2 eV too high.", "Energies are from the Fermi level, and states are counted down to −17 eV. A shell may have gaps between its marks, so its centre is a mean and needn't be a level. Weight in a distant band can pull a mark far out, and the centre too.", "Densities of states are of both spins, and are converged to about 5%, except beside narrow peaks and in dips. Those at the Fermi level are averaged over about 0.1 eV, so beside a steep edge they take in its tail.", "The remaining notes are on the crystal's structure and ground state.", "r²SCAN puts the magnetic metals Cr, Fe and Co too low in energy beside many of their compounds, so one that has been made can seem unstable, most of all where that element is among its competing phases.", "r²SCAN can give a metal moments that are too large, or that the real one lacks, and can choose the wrong order."], "caution": "Some of these results are doubtful; see the notes after them.", "structure": {"cell": {"a": 3.905, "c": 14.954}, "sites": [["Cr", "4e", 0, 0, 0.1225], ["Zn", "4c", 0, 0.5, 0], ["Zn", "4d", 0, 0.5, 0.25], ["Zn", "4e", 0, 0, 0.3707]], "relaxed_in": "r²SCAN", "starting_structure": "a calculated one from the Alexandria database"}, "values": {"filled_shells": {"Cr 3d": {"electrons_per_atom": 5.4, "centre_eV": -1.99, "lower_mark_eV": -4.4, "upper_mark_eV": -0.8}, "Zn 3d": {"electrons_per_atom": 10.0, "centre_eV": -7.67, "lower_mark_eV": -8.2, "upper_mark_eV": -7.1}}, "states_at_the_fermi_level_per_eV_per_atom": 0.32, "mean_states_per_eV_per_atom_in_ranges_from_the_fermi_level": {"−1.5 to 0 eV": 0.5, "−0.3 to 0 eV": 0.34, "0 to 0.3 eV": 0.31, "0 to 1.5 eV": 0.37}, "shares_at_the_fermi_level_percent": {"Cr 3d": 43, "Zn 3d": 2, "the rest": 55}, "states_at_the_fermi_level_per_eV_per_atom_of_its_element": {"Cr 3d": 0.56, "Zn 3d": 0.008}}, "ground_state": {"method": "r²SCAN", "program": "our DFT code", "energy_above_hull_meV_per_atom": 80, "magnetic_order": "antiferromagnetic"}, "notes_on_the_results": {"notes": ["Within 1.5 eV of the Fermi level the density of states, per eV and atom and averaged over about 0.1 eV, is highest (0.86) at −1.25 eV. It stays above half of that from −2.83 to −0.88 eV, which reaches beyond those 1.5 eV. Within 1.5 eV of the Fermi level it is lowest (0.30) at +0.30 eV.", "The rest of the states lies in shells that aren't named, such as most elements' outer s, or in no orbital, as between the atoms. At the Fermi level it is so large that the named shells are a poor description. Most metals' empty p shells aren't projected on, so their neighbours' counts and shares take in part of that weight.", "The remaining notes are on the crystal's structure and ground state.", "Another structure of this formula, one built by analogy with a form of MnZn₃, in space group P6_3/mmc, lies 15 meV per atom below the crystal."]}, "run_times": {"this_property": ["Our DFT code, r²SCAN single point with density of states (16 atoms, 243 k-points, 1,445-point k-mesh for the density of states, spin-polarised): 54 s on 16 vCPUs (Intel Xeon)."]}}